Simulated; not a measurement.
{"formula": "MgCdZn2Te4", "space_group": "I-42m", "property": "point defect", "of": {"defect": "Li on Zn's site"}, "method": {"name": "r²SCAN+rVV10 supercell at one k-point, searched from several starting structures in PBEsol, corrected for its size, and set against HSE06's band edges", "program": "VASP 6.6.1, with our DFT code for the band edges and the permittivity, and pydefect 0.10.1 for the correction", "known_error": "Twenty-four acceptors' levels were 0.26 eV from measured ones on average, and mostly too deep; formation energies were 0.5 eV off for Schottky and Frenkel pairs, nearly all in halides, and a like calculation of neutral oxygen vacancies was 0.8 eV off."}, "notes": ["Charges from +3 to −1 were calculated, in a supercell of 48 atoms whose images lie 11.7 Å apart. There, at one mean-value k-point, away from Γ, VASP relaxed 14 defect structures with PBEsol, and then, with r²SCAN+rVV10, the best at each charge that the defect held. A relaxation stops, often at its first step in the second functional, once it is predicted to gain under 4 meV more in the first or 8 meV in the second, and that gain is counted. One that runs out of steps may have up to 50 meV left. The size correction (after Kumagai and Oba) uses a static permittivity of 9.5 to 9.6 by axis.", "Only the nearest neighbours are listed, so longer bonds may be left out.", "The remaining notes are on the crystal's structure and ground state.", "The gap in r²SCAN+rVV10 is typically 20 to 30% too narrow, by our tests.", "With spin–orbit coupling a gap in r²SCAN+rVV10 is usually too narrow, so it needn't be nearer the real one than the gap without."], "structure": {"cell": {"a": 6.249, "c": 12.684}, "sites": [["Mg", "2a", 0, 0, 0], ["Cd", "2b", 0, 0, 0.5], ["Zn", "4d", 0, 0.5, 0.25], ["Te", "8i", 0.2469, 0.2469, 0.134]], "relaxed_in": "r²SCAN+rVV10", "starting_structure": "a calculated one from the Alexandria database"}, "values": {"host_band_gap_eV": 2.24, "stable_charges": [0, -1], "transition_levels": [{"charges": "0/-1", "above_valence_band_eV": 0.07, "below_conduction_band_eV": 2.17, "kind": "shallow acceptor"}], "formation_energy_with_fermi_level_at_valence_band_top_eV": {"+1": 1.43, "0": 1.04, "-1": 1.11}, "formation_energy_with_fermi_level_in_mid_gap_eV": 0.0, "growth_for_these_energies": {"favours_the_defect": "most", "chemical_potentials_from_elements_at_0_K_eV": {"Li": -1.72, "Zn": -0.98}, "in_equilibrium_with": ["the phases into which the crystal would decompose, in its place", "solid MgTe from the Materials Project", "solid ZnTe from the Materials Project", "solid Li₂Te from the Materials Project", "solid MgTe₂ from the Materials Project"]}}, "ground_state": {"method": "r²SCAN+rVV10", "program": "our DFT code", "energy_above_hull_meV_per_atom": 17, "magnetic_order": "none"}, "notes_on_the_results": {"notes": ["Aligned by the mean electrostatic potential, HSE06's valence-band top lies 0.25 eV below r²SCAN+rVV10's, and its conduction-band bottom 0.18 eV above r²SCAN+rVV10's, whose gap is 1.81 eV with the supercell's settings. These values leave out spin–orbit coupling, which narrows the ground state's gap by 0.27 eV. Unless it is said below, a deep level stays put while those edges move, so its depth changes by that edge's shift.", "The level (0/−1) is shallow: no deeper state of its hole was found by a search that began in PBEsol, and a hydrogen-like model with a calculated band mass of 0.5 free-electron masses binds it by roughly 0.074 eV. No positive state was found to be stable in the gap (though the crossing (+1/−1) lies only 0.16 eV inside the valence band).", "At a charge of −1, it has 4 Te at 2.70 Å, where Zn had 4 Te at 2.65 Å.", "At a charge of +1 it or the atoms near it can rearrange, but the best such structure that was found misses being stable by 0.39 eV where it comes nearest: it has 4 Te at 2.58 to 2.80 Å, where Zn had 4 Te at 2.65 Å, and lies 0.7 Å off the site, and 2 Te atoms have moved 0.7 to 0.8 Å off their sites, and two Te have formed a bond of 2.85 Å.", "These energies put the crystal 17 meV per atom above its competing phases of other formulas, which is within the functional's error, so it is taken as level with them, which narrows the chemical potentials' range or fixes them.", "With the Fermi level less than 1.12 eV below the conduction-band bottom its energy is below zero, so it would form until it had pushed the Fermi level back."]}, "run_times": {"this_property": ["Our DFT code, r²SCAN single point, 2 runs (8 atoms): 4 s (36 k-points) and 11 s (147 k-points) on 4 vCPUs.", "Our DFT code, r²SCAN single point with band energies, 2 runs (8 atoms, 36 k-points): 6 s (bands at 17 k-points) and 15 s (bands at 39 k-points) on 4 vCPUs (AMD EPYC).", "Our DFT code, HSE06 single point with band energies (8 atoms, 75 k-points, bands at 3 k-points): 95 s on 16 vCPUs (AMD EPYC).", "Our DFT code, r²SCAN single point with band energies (8 atoms, 75 k-points, bands at 4 k-points): 10 s on 4 vCPUs (AMD EPYC).", "Our DFT code, r²SCAN DFPT Γ-point phonons, permittivity and Born charges with their ground state (8 atoms, 75 k-points, 6×6×6 k-mesh for the density and further k-points of its own for the field's response): 44 s on 16 vCPUs (AMD EPYC).", "pydefect, finite-size charge corrections, 20 runs: 2 to 3 s each on 4 vCPUs (AMD EPYC), summing to 48 s.", "Its runs, timed or not, include those on the perfect crystal, and any on an element, but not those behind its hull of competing phases."]}}